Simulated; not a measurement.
{"step": "IrH(CO)4* + O* → IrH(CO)3* + CO2*", "covered_by": "O*, 12 in the cell, or 7.4 a nm²", "face": "Ir(111)", "about": "Part of a network of reactions for the thermal atomic layer deposition of Ir on itself. The slab was cut from the crystal at rev-vdW-DF2's lattice (a = 3.859 Å), and is 11.1 Å thick, with its lowest 67% of atoms held. In rev-vdW-DF2's tests of this slab with Cl, CO and an adatom, a finer k-mesh than the energies' moved an energy of adsorption by up to 0.02 eV (1.0%), a wider cell (where the site was the same) by 0.05 eV (2.3%), and more held layers by 0.06 eV (2.9%), where the percentages are of those energies' mean size.", "method": "Plane-wave PAW DFT in our DFT code. rev-vdW-DF2 made the structures and vibrations, from starts that learned potentials proposed, and r²SCAN+rVV10, optB88-vdW and RPBE are single points on those structures. optB88-vdW is close kin to rev-vdW-DF2, so their agreement shows little. RPBE has no dispersion, so it binds large fragments too weakly, to the slab and to each other. A star marks what is adsorbed. Energies are electronic, with no zero-point energy unless they say so. PET-MAD ran with D3 dispersion. The slab is Ir150, with its lowest 100 atoms held, in a cell of 1.61 nm² by 30 Å, with a dipole correction. Its k-mesh is 2×2 shifted for structures and 3×3 shifted for energies, which are extrapolated from a Gaussian smearing of 0.2 eV. Each energy had a search for lower electronic states. rev-vdW-DF2's also tested for a magnet, and the other methods have spin only where it found one. In a bond or a structure the slab's atoms are marked (s) and the layer's (l), and z is from the slab's highest atom under the layer alone. Atoms count as bonded within 1.22 times the sum of their covalent radii plus 0.1 Å, and hollows of different stacking aren't told apart. Wavenumbers are with the slab held still, so by the reduced mass the stretch of a bond to one of its atoms is too low, by up to about half where that atom is much the lighter. The layer is held still too, so the stretch of a heavy atom's bond to one of its light atoms can be several times too low. The layer's copies are spectators, and whatever the equation names is added to them. Every structure has that same count, which stay whole on the slab but are arranged anew, and its energy is taken against the layer alone, as its own search arranged it, which needn't be the lowest way. What is added can squeeze the spectators into the rest of a small cell, which can cost more than on a wide face at this coverage. Only a metal atom that is added, bare or in a complex, may bond to spectators, and not if one of its ligands is their like. Any other bond to one counts as another species, and so as another step. Whether such a layer would form, or last at a process's temperature, isn't tested here. Each reactant and product is at its lowest found, in a cell of its own with the whole layer. But IrH(CO)4* was sought by landing the free molecule, so a lower form may lie behind a barrier. A path may pass through such a form, and the values still count from the given one.", "the_layer_alone_in_rev-vdW-DF2": {"copies_by_their_bonds": {"O to 3 Ir": 12}}, "search": "The learned potential PET-MAD began 36 scans and 80 guesses with the bonds half made, tried tops in 48 further arrangements of the spectators, and refined the lowest. DFT tried 2 of its lowest paths, and a lower one may exist. Moves between sites, of the spectators too, are taken to be faster than the step.", "known_errors": ["Against 15 barriers of small molecules on Ru, Rh, Ir and NiAl, derived from measurements (three are those of functionals that match molecular beams, one of them RPBE), the mean absolute error was 0.41 eV (46% of the mean size) in rev-vdW-DF2, 0.50 (55%) in r²SCAN+rVV10, 0.35 (39%) in optB88-vdW and 0.16 (18%) in RPBE. On average rev-vdW-DF2 put the 7 from the gas 0.56 eV (77%) too low, the 5 splittings on the surface 0.29 eV (31%) too low and the 3 recombinations 0.28 eV (22%) too high. In rev-vdW-DF2, 29 differences between them of over 0.2 eV (0.87 on average) were 58% off, and 86% had the right sign. So rev-vdW-DF2 missed our pass mark (0.2 eV and 25%, with differences under 50% off and 85% right in sign). RPBE met it. Trends between faces are barely tested. No measured case had a halogen, a precursor or a large ligand, or was on Mo or a silicide.", "In all 26 whole reactions that were checked against tabulated enthalpies (of metal halides, carbonyls and RuO₄), all four methods put the way from the gaseous precursor to the film too far uphill, by a mean 1.6 to 1.9 eV a molecule (47% to 57% of the mean size). Their spread doesn't show this error, and how it's shared among the steps is unknown.", "That check is of clean faces. Among spectators only two values were checked, water's binding among O on Ru and CO's barrier to burning among O on Rh (with 0.44 of a layer, against the measured 0.5), and the mean absolute error was 0.18 eV (20% of the mean size) in rev-vdW-DF2, 0.33 (37%) in r²SCAN+rVV10, 0.18 (21%) in optB88-vdW and 0.27 (30%) in RPBE. These are too few for a pass.", "A lower arrangement may exist. A fragment that is no step's reactant has seldom had such a start.", "Of 161 random states and tops on covered faces, a search twice as long from another seed found one lower by over 0.1 eV for 29 (18%), by 1.12 eV at most, and only a higher one for 25. It found one for 1 of the 2 that had none.", "In 14 random cases with no spin in the narrower cells, VASP's r²SCAN+rVV10 gave the saddles' heights over their two ends within 0.008 eV of this program's on average (1.0% of their mean size), and 0.04 eV at worst."], "outcome": "The top is a saddle that was converged on DFT's forces, with a negative curvature along its mode. DFT relaxations from its two sides gave the structures before and after it. Those could stop at 0.05 eV/Å, so either may be a shelf and no true minimum. It's the highest point of a path of several stages, not all of which DFT followed. The Ir–C distance is already 2.57 Å in the minimum before this saddle, which is past what counts as a bond. ", "top_above_the_reactants_eV": {"covered": {"rev-vdW-DF2": 0.67, "r²SCAN+rVV10": 0.63, "optB88-vdW": 0.65, "RPBE": 0.79, "range": "0.16 eV, 23% of their mean size (0.04 eV without RPBE)"}}, "rates": {"about": "By transition-state theory, at kT/h over the highest in free energy of the top and the two sides, with no tunnelling, diffusion or count of equivalent paths. Where two fragments meet, a constant is per site, and is to be multiplied by both coverages. The adsorbate's atoms vibrate harmonically on a rigid slab, with imaginary modes and those under 50 cm⁻¹ raised to that, which understates the entropy of what is loosely bound. They leave out the layer's own vibrations and the entropy of its arrangements. The products apart have no energy here, so no rise to them is counted.", "°C": [200, 300, 400], "forward": {"rev-vdW-DF2_zero_point_change_to_the_top_eV": 0.0, "rev-vdW-DF2_prefactor_over_the_top_at_300_°C_per_s": "3.0e+12", "log10_rate_constant_per_s": {"rev-vdW-DF2": [5.3, 6.6, 7.5], "r²SCAN+rVV10": [5.8, 7.0, 7.8], "optB88-vdW": [5.6, 6.8, 7.6], "RPBE": [4.1, 5.6, 6.6], "range": [1.7, 1.4, 1.2], "range_without_RPBE": [0.5, 0.4, 0.3]}}}, "in_rev-vdW-DF2": {"apart": {"IrH(CO)4*": "Ir to 3 Ir; C to 1 Ir (×2); H to 1 Ir", "O*": "O to 3 Ir"}, "along_the_path": {"before": {"eV_against_the_top_on_the_structures_mesh": -0.62, "parting_Ir1–C2_Å": 2.57, "forming_C2–O11_Å": 3.01, "bonded": "Ir to 3 Ir; C to 1 Ir (×2); H to 1 Ir; O to 3 Ir"}, "top": {"eV_against_the_top_on_the_structures_mesh": 0.0, "parting_Ir1–C2_Å": 2.68, "forming_C2–O11_Å": 1.92, "bonded": "Ir to 3 Ir; C to 1 Ir (×2); H to 1 Ir; O to 2 Ir"}, "after": {"eV_against_the_top_on_the_structures_mesh": -0.8, "parting_Ir1–C2_Å": 2.8, "forming_C2–O11_Å": 1.31, "bonded": "Ir to 3 Ir; C to 1 Ir (×2); H to 1 Ir; O to 1 Ir"}}, "at_the_top": {"bonds_to_the_slab_Å": {"Ir1–Ir(s)": [2.66, 2.75, 2.96], "C2–Ir(s)": [1.97], "C6–Ir(s)": [2.06], "H10–Ir(s)": [1.7], "O11–Ir(s)": [2.03, 2.12]}, "own_bonds_Å": {"C2–O3": 1.17, "Ir1–C4": 1.9, "C4–O5": 1.15, "Ir1–C6": 2.06, "C6–O7": 1.18, "Ir1–C8": 1.91, "C8–O9": 1.15, "Ir1–H10": 1.85}, "bader_charge_e": -0.56, "bader_charges_e": {"Ir1": 0.57, "C2": 1.02, "O3": -1.08, "C4": 1.02, "O5": -1.06, "C6": 0.87, "O7": -1.05, "C8": 1.02, "O9": -1.06, "O11": -0.72}, "work_function_eV": {"the_layer_alone": 6.26, "with_it": 6.16}, "wavenumbers_cm-1": "328i 46 51 57 70 79 86 91 130 155 181 265 278 320 357 396 407 419 437 446 464 483 497 507 543 574 594 1103 1624 1819 1879 2042 2080", "to_the_nearest_spectators_Å": ["C6–O(l) 2.52", "C2–O(l) 2.74", "H10–O(l) 3.08"], "structure_Å": "Ir1 0.00 0.00 2.17; C2 2.49 0.97 1.91; O3 2.72 1.46 2.94; C4 -0.60 1.59 3.01; O5 -0.95 2.54 3.55; C6 -1.85 -0.90 2.22; O7 -2.55 -1.06 3.15; C8 0.65 -0.78 3.79; O9 1.02 -1.21 4.79; H10 0.77 -1.58 1.58; O11 3.82 -0.36 1.55; Ir(s) 0.54 -1.45 -0.10; Ir(s) -0.87 1.00 -0.14; Ir(s) 1.82 0.98 0.05; Ir(s) -2.09 -1.34 0.23; Ir(s) 3.28 -1.40 -0.11; Ir(s) 4.63 0.80 -0.02; O(l) -3.63 -2.31 1.13; O(l) 4.64 2.48 1.14; O(l) 0.53 -4.63 1.23"}}, "notes": ["Some of the clean face's values are from a cell of another width.", "The clean face's top is no saddle."], "doubts": ["Some of these results are doubtful; see the notes after them."], "notes_on_the_results": {"doubts": ["In rev-vdW-DF2 1 of 4 starts of IrH(CO)4* didn't stay as they were. The lowest of those became IrH(CO)3* + CO*, 0.27 eV below the given state, which may be short-lived.", "Past the top the new bond has formed, but the products are still joined. DFT didn't follow the rest of the way, so the barrier may be too low."]}, "run_times": ["a search for a fragment's layers with the learned potential PET-MAD (179 atoms): 2,130 s on 16 vCPUs (AMD EPYC).", "anneals by molecular dynamics, and relaxations with a learned potential, and not DFT (162 atoms): 146 s on one shared H100.", "relaxations with a learned potential, and not DFT (162 atoms): 1 s on one shared H100.", "rev-vdW-DF2 relaxation of a slab in our DFT code, 4 runs (162 atoms): 179 to 242 s each on 16 vCPUs (AMD EPYC).", "a run of our DFT code that needed more memory, 3 runs (162 to 173 atoms): 199 to 533 s each on 16 vCPUs (AMD EPYC, Intel Xeon).", "rev-vdW-DF2 single point on a slab in our DFT code, with a search for lower electronic states, 3 runs (162 to 173 atoms): 805 to 1,369 s each on 32 vCPUs (AMD EPYC, Intel Xeon).", "a search for a fragment's poses with the learned potential PET-MAD (160 atoms): 3,654 s on 16 vCPUs (AMD EPYC).", "a search for a step's saddles with the learned potential PET-MAD, 2 runs (161 to 173 atoms): 6,959 to 7,669 s each on 16 vCPUs (AMD EPYC).", "a search for a fragment's poses among spectators with the learned potential PET-MAD (172 atoms): 1,359 s on 16 vCPUs (AMD EPYC).", "rev-vdW-DF2 search for a saddle and its ends in our DFT code, with the learned potential PET-MAD choosing the steps, 4 runs (173 atoms): 978 to 2,940 s each on 16 vCPUs (AMD EPYC, Intel Xeon).", "r²SCAN+rVV10 single point on a slab in our DFT code, with a search for lower electronic states, 2 runs (162 to 173 atoms): 582 to 1,550 s each on 16 vCPUs (AMD EPYC, Intel Xeon).", "optB88-vdW single point on a slab in our DFT code, with a search for lower electronic states, 2 runs (162 to 173 atoms): 194 to 315 s each on 16 vCPUs (AMD EPYC).", "RPBE single point on a slab in our DFT code, with a search for lower electronic states, 2 runs (162 to 173 atoms): 204 to 448 s each on 16 vCPUs (Intel Xeon).", "rev-vdW-DF2 single point on a slab in our DFT code, with a search for lower electronic states (162 atoms): 308 s on 16 vCPUs (Intel Xeon).", "rev-vdW-DF2 force constants of an adsorbate by finite differences in our DFT code, 2 runs (173 atoms): 2,803 to 3,319 s each on 16 vCPUs (Intel Xeon)."]}